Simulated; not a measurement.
{"formula": "Gd5Pd2O12", "space_group": "C2/m", "property": "Mössbauer parameters", "of": {"nucleus": "155Gd"}, "method": {"name": "r²SCAN", "program": "dft", "known_error": "In our tests its isomer shifts missed 17 measured ones by 0.02 mm/s on average, of a range of 0.7."}, "notes": ["The parameters are for atoms at rest. Velocities are for the γ ray of 86.5 keV. The coupling is eQVzz, for the ground level's tabulated quadrupole moment Q of +1270 mb (Stone, IAEA, INDC(NDS)-0833, 2021). A site's number counts its element's sites in the structure's order.", "The isomer shift is against a source in SmPd₃, from the density at the nucleus by a straight line that is fitted to the measured shifts of 17 sites. Thirteen of those sites are in closely related silicides, and none is in an oxide. In our tests on three metals, Vzz was 0.4 to 1.6 times the measured one.", "Spin–orbit coupling is left out, which can move the gradients at and beside Gd. In our tests it moved some heavy elements' by next to nothing, and Bi's in Bi₂Se₃ by over half.", "The gradients are those of the magnetic state, whose order, uneven filling of the orbitals or slight distortion can give a site a gradient or an asymmetry that the structure's symmetry forbids.", "The remaining notes are on the crystal's structure and ground state.", "Without a U, r²SCAN can turn an insulating oxide or halide with moments into a metal.", "r²SCAN can choose the wrong magnetic order in a metal."], "caution": "The crystal's structure or ground state is in some doubt; see the notes after the results.", "structure": {"cell": {"a": 12.531, "b": 5.896, "c": 7.314, "beta": 107.08}, "sites": [["Gd", "2a", 0, 0, 0], ["Gd", "4i", 0.3028, 0, 0.1419], ["Gd", "4i", 0.3068, 0, 0.6657], ["Pd", "4h", 0, 0.2471, 0.5], ["O", "4i", 0.0001, 0, 0.6816], ["O", "4i", 0.4998, 0, 0.3151], ["O", "8j", 0.1525, 0.2492, 0.0741], ["O", "8j", 0.1646, 0.262, 0.5829]], "relaxed_in": "r²SCAN", "starting_structure": "a guess, made by putting other elements into another crystal's structure, and relaxing or resizing it with learned potentials"}, "values": {"sites": {"Gd1": {"isomer_shift_mm_per_s": 0.53, "quadrupole_coupling_mm_per_s": -8.08, "Vzz_1e21_V_per_m2": -18.4, "asymmetry": 0.17, "Vzz_axis": "at 88° to its shortest bond (to O)"}, "Gd2": {"isomer_shift_mm_per_s": 0.48, "quadrupole_coupling_mm_per_s": 1.5, "Vzz_1e21_V_per_m2": 3.41, "asymmetry": 0.3, "Vzz_axis": "at 55° to its shortest bond (to O)"}, "Gd3": {"isomer_shift_mm_per_s": 0.47, "quadrupole_coupling_mm_per_s": 1.81, "Vzz_1e21_V_per_m2": 4.12, "asymmetry": 0.19, "Vzz_axis": "at 50° to its shortest bond (to O)"}}, "mean_isomer_shift_mm_per_s": 0.49}, "ground_state": {"method": "r²SCAN", "program": "dft", "energy_above_hull_meV_per_atom": 26, "magnetic_order": "ferromagnetic", "kind_of_order_is_decided_in_this_method": false}, "notes_on_the_results": {"notes": ["No hyperfine field is given, since in our tests at Eu and Gd its contact part was 3 to 8 times the whole measured field.", "The remaining notes are on the crystal's structure and ground state.", "The magnetic order is undecided, since the lowest states are too close to rank with confidence."]}, "run_times": {"this_property": ["r²SCAN single point with electric field gradients, 2 runs (19 atoms, spin-polarised): 2.9 min (336 k-points) and 8.0 min (784 k-points) on 16 vCPUs (Intel Xeon)."]}}